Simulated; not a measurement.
{"formula": "La3YTi4O14", "space_group": "R-3m", "property": "surface energy and band edges", "of": {"face": "(2 1 -3 1)", "terminations": ["O, with O at 0.13 Å, LaY (out of La2YTiO4) at 0.42 Å and O at 0.70 Å beneath it as cut", "LaTiO4 (out of La2YTiO4), with 2 O at 0.53 Å beneath it as cut"]}, "method": {"name": "r²SCAN on a slab", "program": "dft"}, "notes": ["The cut isn't flat, but goes round some atoms.", "The cut breaks 7.7 La–O (2.28 to 2.59 Å), 7.7 Ti–O (1.98 Å) and 2.6 Y–O (2.56 Å) bonds per nm², for the two new faces together.", "The slab's two sides differ, so its energy and stress are their means, and any pair of numbers is in the order of the terminations.", "The slab is bare and stoichiometric. A learned potential (PET-OMat) chose its cut.", "The remaining notes are on the crystal's structure and ground state.", "In a wide-gap oxide of Ti, V, Nb, Ta, Mo or W, the gap in r²SCAN is typically 0 to 15% below the measured edge of absorption, by our tests."], "caution": "Some of these results are doubtful; see the notes after them.", "values": {"mean_surface_energy_J_per_m2": null, "ionisation_energy_eV": null, "electron_affinity_eV": null}, "structure": {"cell": {"a": 7.314, "c": 17.926}, "sites": [["La", "9d", 0.5, 0, 0.5], ["Y", "3a", 0, 0, 0], ["Ti", "3b", 0, 0, 0.5], ["Ti", "9e", 0.5, 0, 0], ["O", "6c", 0, 0, 0.1188], ["O", "18h", 0.1321, 0.8679, 0.441], ["O", "18h", 0.134, 0.866, 0.6902]], "relaxed_in": "r²SCAN", "starting_structure": "a calculated one from the Materials Project", "slab": {"atoms": 176, "thickness_A": 19.0, "surface_cell": {"a": 7.32, "b": 16.36, "gamma": 77.0}}}, "ground_state": {"method": "r²SCAN", "program": "dft", "energy_above_hull_meV_per_atom": 50, "magnetic_order": "none"}, "notes_on_the_results": {"notes": ["As cut, the slab has an electric field inside, from a polar cut or from charge that passes between its sides, and it wasn't relaxed. Another termination of this face needn't have one. Such a field tilts a slab's levels, and makes its energy depend on its thickness. So its figures are unreliable, and none is given as a value."], "on_the_method": {"known_error": "None applies, since it gives no value."}}, "run_times": {"this_property": ["The learned potential PET-OMat, first guess at the structure, which DFT may not use (22 atoms): 15 s on 4 vCPUs (AMD EPYC).", "The learned potential PET-OMat, screening and relaxations of candidate slabs, 6 runs (at most 128 atoms): from 93 s (1 face) to 6.6 min (12 faces) on 16 vCPUs, summing to 18 min.", "r²SCAN single point, 21 runs: from 16 s (22 atoms, 66 k-points) to 5.2 min (110 atoms, 48 k-points, cell with vacuum) on 16 vCPUs, summing to 37 min.", "r²SCAN single point, 4 runs (176 atoms, 32 k-points, cell with vacuum): 7.5 to 8.2 min each on 32 vCPUs (AMD EPYC), summing to 31 min.", "r²SCAN single point, 5 runs (22 atoms): from 11 s (45 k-points) to 26 s (99 k-points) on 4 vCPUs (Intel Xeon), summing to 82 s.", "r²SCAN relaxation in a fixed cell, 2 runs (6 k-points, cell with vacuum): 45 s (66 atoms, 7 steps) and 2.2 min (110 atoms, 14 steps) on 16 vCPUs (AMD EPYC).", "r²SCAN single point with band energies (110 atoms, 6 k-points, bands at 17 k-points, cell with vacuum): 1.8 min on 16 vCPUs (AMD EPYC).", "r²SCAN single point with band energies (22 atoms, 3×3×3 k-mesh, bands at 1 k-point): 5 s on 4 vCPUs (Intel Xeon).", "HSE06 single point with band energies (22 atoms, 3×3×3 k-mesh, bands at 5 k-points): 31 s on 16 vCPUs (AMD EPYC).", "Together these used 33 vCPU-hours.", "These runs were for 9 cuts of its faces together."]}}